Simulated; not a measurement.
{"formula": "Hf2PtAl3", "space_group": "P6_3/mmc", "property": "plasma frequency and Fermi velocity", "method": {"name": "r²SCAN", "program": "The DFT code and BoltzTraP2 26.3.1", "known_error": "In our tests on 28 metals, its plasma frequencies missed the measured ones by 13% in the median and were mostly too high, most of all in the magnets Fe and FeSn, at 1.7 and 2.6 times the measured."}, "notes": ["BoltzTraP2 interpolated the bands from 4246 irreducible k-points. The sums over the Fermi surface are at 300 K, without spin–orbit coupling. The plasma frequency is Drude's, unscreened. All electrons are taken to have one mean free path λ, which isn't calculated. Correlations that make electrons heavier are left out.", "These are the figures of the magnetic order that is given, and can change much with that order."], "caution": "The crystal's structure or ground state is in some doubt; see the notes after the results.", "structure": {"cell": {"a": 5.272, "c": 8.36}, "sites": [["Hf", "4f", "1/3", "2/3", 0.0681], ["Pt", "2a", 0, 0, 0], ["Al", "6h", 0.8304, 0.6608, 0.25]], "relaxed_in": "r²SCAN", "starting_structure": "a calculated one from the Alexandria database"}, "values": {"plasma_frequency_eV": 2.96, "rms_fermi_velocity_1e5_m_per_s": 3.14, "resistivity_times_mean_free_path_1e-16_ohm_m2": 19.7, "lowest_plasma_frequency_eV": 2.06, "highest_plasma_frequency_eV": 4.22, "resistivity_times_mean_free_path_along_best_axis_1e-16_ohm_m2": 10.8, "resistivity_times_mean_free_path_along_worst_axis_1e-16_ohm_m2": 33.8}, "ground_state": {"method": "r²SCAN", "program": "dft", "energy_above_hull_meV_per_atom": 8, "magnetic_order": "antiferromagnetic"}, "notes_on_the_results": {"notes": ["The plasma frequency is 2.06 eV in the ab plane and 4.22 along c, with a root mean square of 2.96. On their own k-mesh, these sums have 0.57 states per eV and atom at the Fermi level.", "The resistivity times λ is 33.8 × 10⁻¹⁶ Ω m² in the ab plane and 10.8 along c, with a harmonic mean of 19.7.", "The remaining notes are on the crystal's structure and ground state.", "The crystal lies 8 meV per atom above another structure of this formula, one from our own calculations in space group Ama2.", "DFT often gives a metal weak moments that the real one lacks, so this one's may not be real."]}, "run_times": {"this_property": ["r²SCAN single point with band energies, 24 runs (24 atoms, 300 k-points, spin-polarised): from 80 s (bands at 45 k-points) to 3.2 min (bands at 320 k-points) on 16 vCPUs (AMD EPYC), summing to 57 min.", "BoltzTraP2, band interpolation and Boltzmann transport, 5 runs (24 atoms): from 3 s (26 bands, 45 irreducible k-points) to 20 s (28 bands, 1,624 irreducible k-points) on 4 vCPUs (AMD EPYC), summing to 42 s.", "BoltzTraP2, band interpolation and Boltzmann transport (24 atoms, 28 bands, 4,246 irreducible k-points): 98 s on 32 vCPUs (AMD EPYC).", "Together these used 16 vCPU-hours."]}}